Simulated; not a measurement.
{"formula": "MgHgZn2S4", "space_group": "I-42m", "property": "point defect", "of": {"defect": "Al on Zn's site"}, "method": {"name": "HSE06 supercell at one k-point, with the atoms held where r²SCAN left them after a search in PBEsol, and corrected for its size", "program": "VASP 6.6.1, with our DFT code for the band gap and the permittivities, and pydefect 0.10.1 for the correction"}, "notes": ["Charges from +1 to −1 were calculated, in a supercell of 48 atoms whose images lie 10.4 Å apart. There, at one mean-value k-point, away from Γ, VASP relaxed eleven defect structures with PBEsol, and then, with r²SCAN, the best at each charge that the defect held. A relaxation stops, often at its first step in the second functional, once it is predicted to gain under 4 meV more in the first or 8 meV in the second, and that gain is counted. One that runs out of steps may have up to 50 meV left. The size correction (after Kumagai and Oba) uses a static permittivity of 9.9.", "Only the nearest neighbours are listed, so longer bonds may be left out.", "The remaining notes are on the crystal's structure and ground state.", "The gap in r²SCAN is typically 20 to 30% too narrow, by our tests."], "caution": "Some of these results are doubtful; see the notes after them.", "values": {"host_band_gap_eV": 2.68, "stable_charges": [1, 0], "transition_levels": [{"charges": "+1/0", "above_valence_band_eV": 2.65, "below_conduction_band_eV": 0.03, "kind": "shallow donor"}]}, "structure": {"cell": {"a": 5.544, "c": 11.337}, "sites": [["Mg", "2a", 0, 0, 0], ["Hg", "2b", 0, 0, 0.5], ["Zn", "4d", 0, 0.5, 0.25], ["S", "8i", 0.2406, 0.2406, 0.1358]], "relaxed_in": "r²SCAN", "starting_structure": "a calculated one from the Alexandria database"}, "ground_state": {"method": "r²SCAN", "program": "our DFT code", "energy_above_hull_meV_per_atom": 31, "magnetic_order": "none"}, "notes_on_the_results": {"notes": ["VASP then ran HSE06 on two of the defect's structures and on the perfect cell, with the atoms held. Those are the states that were stable in r²SCAN or might become so, and the hybrid hasn't tested any other charge. The valence-band top is the perfect cell's highest level, moved by r²SCAN's step from its k-point to the true top, and the gap of 2.7 eV is HSE06's by our DFT code. These values leave out spin–orbit coupling, which hardly changes the ground state's gap.", "As the Fermi level rises through the gap, the defect's charge goes from +1 to 0. (+1/0) is shallow: no deeper state of its electron was found, and a hydrogen-like model with a calculated band mass of 0.22 free-electron masses binds it by roughly 0.03 eV. No negative state was found to be stable in the gap.", "Counting from the valence-band top, the study from r²SCAN's energies, in the same gap, has (+1/0) shallow, about 0.03 eV from the conduction-band bottom by a hydrogen-like model.", "At a charge of +1, it has 4 S at 2.27 Å, where Zn had 4 S at 2.35 Å.", "In HSE06 some of the charge is in a band at a charge of 0, so that state is left out.", "These further numbers aren't settled. A state at a charge of 0 isn't counted, since some of the charge is in a band. If it is counted, then by HSE06's own states, at +1 and 0, (+1/0) lies 0.57 eV inside the conduction band. The energy of so spread an electron depends on the cell. At its one k-point, the perfect crystal's lowest empty level lies 0.92 eV above the conduction-band bottom, and the electron gains up to 0.13 eV by exchange with itself.", "A shallow level's depth isn't the hybrid's own, since the model takes its mass and permittivity from the study in r²SCAN. HSE06 often makes so wide a gap too narrow, by a few tenths of an eV or, in the widest, by over 2 eV, so levels may lie further from one edge or both than is given, and one just inside the true gap may be missed."], "on_the_method": {"known_error": "Twenty donors' levels were 0.13 eV from measured ones on average, but the eight deeper than 0.1 eV were 0.3 off and the worst 1.2."}}, "run_times": {"this_property": ["Our DFT code, r²SCAN single point (8 atoms, 75 k-points): 6 s on 4 vCPUs (AMD EPYC).", "Our DFT code, HSE06 single point (8 atoms, 75 k-points): 24 s on 16 vCPUs (AMD EPYC).", "Our DFT code, r²SCAN single point with band energies (8 atoms, 147 k-points, bands at 4 k-points): 8 s on 4 vCPUs (AMD EPYC).", "Our DFT code, r²SCAN DFPT Γ-point phonons, permittivity and Born charges with their ground state (8 atoms, 5×5×5 k-mesh, further k-points of its own for the field's response): 35 s on 16 vCPUs (AMD EPYC).", "pydefect, finite-size charge corrections, 15 runs: 2 to 3 s each on 4 vCPUs (AMD EPYC), summing to 36 s.", "Its runs, timed or not, include those on the perfect crystal, and the semilocal search for the defect's structures."]}}